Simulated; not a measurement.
{"material": "amorphous Al₇₁Lu₁₄Mg₁₀La₅ oxide", "family": "amorphous high-κ oxides", "design": {"base": "Al", "second": "Mg", "second_percent": 10, "third": "Lu", "third_percent": 14, "fourth": "La", "fourth_percent": 5, "nitrogen": 0}, "nominal_atomic_percent": {"Al": 28.98, "La": 2.04, "Lu": 5.71, "Mg": 4.08, "O": 59.18}, "method": "One cell of this glass, which learned potentials quenched from the melt and DFT then relaxed. One cell's values scatter about the glass's. Springs kept the hot anions from pairing. So fast a quench leaves more disorder than a real glass has, and the composition may really crystallise or unmix. VASP then calculated the cells in r²SCAN+rVV10 at one k-point, without spin. A cell counts as relaxed if no force is over 0.15 eV/Å. A learned potential proposes how the ions follow a strain or a field, and directions in which it slides are pinned. That can leave one cell's modulus a fifth too high. The moduli are Voigt's averages, an upper bound. Neighbours are counted within 1.32 times the cation's usual distance to its three nearest anions, and their means are over the cations. The mean bond length averages each kind of bond's median. The formation energy is from the elements' crystals and molecules, whose runs had their own cutoff and k-meshes, with no correction. The electrons' responses are plain r²SCAN's. The spectrum is of independent electrons on a finer mesh, with the empty bands raised by HSE06's shift. Tauc's line is fitted where α is 30,000 to 200,000 per cm, and no gap is given where it ends well below the cells' lowest transitions. The index is at 633 nm, from ε∞ in a finite field, with that spectrum's dispersion.", "check_against_measurements": {"summary": "Against measurements on dense films and bulk glasses of oxides and oxynitrides, this method's mean error, and its root-mean-square error in a change, were: density 1% low and 5% (45 cases); Young's modulus 18% low and 21% (29 cases); index 1% high and 3% (34 cases); dielectric constant κ 3% low and 37% (76 cases); Tauc gap 13% low and 23% (31 cases, and 1 with no value). Over amorphous materials of all sorts, they were 1% high and 2% for 50 bond lengths, and 1% high and 13% for 53 coordination numbers. No formation energy or thermal conductivity was compared.", "properties": {"density": {"bar": "met", "least_change_taken_as_resolved": "12%"}, "Young's modulus": {"bar": "missed, with an error in a change of 21% (23% among films), against a bar of 11% and 64% for predicting no change", "least_change_taken_as_resolved": "26%"}, "refractive index": {"bar": "missed, with an error in a change of 4.1% among films, against a bar of 3.5% and 19% for predicting no change", "least_change_taken_as_resolved": "7%"}, "dielectric constant κ": {"bar": "missed, with an error in a change of 37% (45% among films), against a bar of 15% and 90% for predicting no change", "least_change_taken_as_resolved": "57%"}, "Tauc gap": {"bar": "missed, with an error in a change of 23%, against a bar of 9% and 39% for predicting no change", "least_change_taken_as_resolved": "26%"}, "mean bond length": {"bar": "missed, with an error in a change of 2.7% among films, against a bar of 2% and 22% for predicting no change", "least_change_taken_as_resolved": "4%"}, "mean coordination number": {"bar": "missed, with an error in a change of 13% (15% among films), against a bar of 10% and 69% for predicting no change", "least_change_taken_as_resolved": "17%"}}}, "atoms_in_the_cell": {"Al": 29, "La": 2, "Lu": 5, "Mg": 5, "O": 59}, "density_g_per_cm3": 4.276, "youngs_modulus_gpa": 137.418, "mean_coordination": 4.854, "mean_bond_length_angstrom": 1.94, "formation_energy_ev_per_atom": -3.306, "bulk_modulus_gpa": 115.555, "shear_modulus_gpa": 52.78, "failures": [], "structure_from_the_learned_potential": {"cubic_cell_side_angstrom": 10.527, "positions_angstrom": {"Al": [[7.826, 9.34, 3.813], [8.366, 1.402, 5.434], [1.86, 7.258, 3.765], [0.168, 5.122, 1.359], [0.968, 4.053, 6.397], [5.219, 2.553, 2.706], [7.008, 8.696, 9.254], [9.662, 2.414, 0.287], [5.829, 9.913, 1.421], [4.065, 4.203, 0.783], [8.652, 8.278, 0.879], [3.087, 0.024, 7.85], [6.411, 6.441, 0.27], [3.462, 5.404, 7.086], [1.399, 4.94, 9.467], [9.609, 0.187, 8.245], [6.14, 5.462, 6.978], [2.508, 9.789, 4.973], [4.691, 8.358, 7.11], [1.11, 10.368, 10.061], [0.814, 7.771, 0.827], [2.863, 9.726, 1.944], [6.383, 1.999, 0.038], [8.097, 4.5, 5.589], [0.721, 1.103, 5.677], [7.644, 4.18, 1.38], [8.057, 8.308, 6.744], [6.115, 0.552, 7.748], [9.849, 6.445, 5.274]], "La": [[1.159, 7.81, 7.624], [5.581, 6.176, 3.514]], "Lu": [[10.351, 10.416, 2.515], [5.381, 0.003, 4.636], [3.456, 2.73, 8.783], [8.66, 5.602, 8.79], [3.594, 7.428, 10.191]], "Mg": [[1.819, 2.52, 1.519], [8.896, 6.512, 2.842], [5.569, 2.915, 6.035], [2.505, 4.457, 3.779], [10.052, 3.245, 3.444]], "O": [[1.759, 0.418, 1.26], [7.301, 6.844, 7.416], [6.795, 1.2, 6.235], [3.652, 3.312, 2.312], [5.09, 2.072, 4.348], [3.373, 8.812, 8.182], [4.277, 9.178, 1.043], [9.69, 0.998, 6.602], [5.035, 3.1, 10.299], [4.175, 9.387, 5.805], [1.874, 8.669, 10.262], [10.175, 9.275, 0.585], [1.665, 8.401, 2.366], [6.23, 3.97, 2.396], [2.344, 5.009, 5.782], [9.882, 6.794, 1.177], [2.813, 6.003, 8.613], [7.551, 4.331, 7.319], [5.704, 1.199, 1.553], [6.25, 9.439, 3.044], [7.939, 2.599, 0.62], [9.098, 4.596, 2.246], [5.639, 7.529, 9.633], [0.86, 2.773, 5.17], [4.47, 1.171, 7.527], [7.175, 8.904, 5.36], [7.304, 4.991, 10.379], [4.696, 4.167, 7.41], [3.278, 6.248, 3.482], [2.483, 0.851, 9.269], [2.544, 3.77, 10.464], [8.253, 6.046, 4.626], [8.92, 8.599, 2.721], [10.282, 1.94, 1.883], [10.378, 4.037, 10.423], [4.724, 5.832, 0.854], [3.475, 10.234, 3.52], [1.093, 4.118, 2.525], [6.198, 4.711, 5.304], [1.944, 8.149, 5.26], [0.292, 6.46, 3.845], [8.35, 9.474, 8.111], [6.786, 1.094, 9.193], [10.078, 1.147, 9.685], [9.687, 7.843, 6.275], [8.536, 3.006, 4.787], [8.557, 0.393, 4.007], [0.912, 0.035, 4.303], [7.115, 6.819, 1.863], [0.56, 9.82, 8.386], [8.124, 7.424, 9.903], [1.59, 6.107, 0.519], [5.969, 9.321, 7.848], [0.167, 6.04, 8.697], [1.602, 3.693, 8.002], [9.968, 4.941, 6.193], [2.134, 0.363, 6.406], [4.725, 6.643, 6.682], [7.196, 9.441, 0.419]]}}, "structure_relaxed_by_dft": {"cubic_cell_side_angstrom": 10.523, "positions_angstrom": {"Al": [[7.823, 9.334, 3.821], [8.369, 1.407, 5.436], [1.861, 7.243, 3.759], [0.176, 5.128, 1.362], [0.959, 4.045, 6.387], [5.219, 2.543, 2.699], [7.014, 8.673, 9.238], [9.658, 2.415, 0.299], [5.828, 9.916, 1.412], [4.059, 4.207, 0.78], [8.625, 8.25, 0.888], [3.106, 0.02, 7.864], [6.41, 6.432, 0.249], [3.458, 5.41, 7.064], [1.394, 4.954, 9.456], [9.582, 0.195, 8.261], [6.133, 5.468, 6.971], [2.509, 9.768, 4.994], [4.703, 8.351, 7.137], [1.099, 10.379, 10.058], [0.798, 7.782, 0.824], [2.861, 9.724, 1.95], [6.394, 2.018, 0.019], [8.088, 4.504, 5.571], [0.726, 1.088, 5.704], [7.647, 4.175, 1.392], [8.056, 8.302, 6.733], [6.137, 0.568, 7.747], [9.85, 6.447, 5.264]], "La": [[1.145, 7.828, 7.627], [5.58, 6.18, 3.488]], "Lu": [[10.346, 10.398, 2.537], [5.383, 0.0, 4.651], [3.434, 2.741, 8.775], [8.659, 5.552, 8.786], [3.58, 7.437, 10.176]], "Mg": [[1.824, 2.511, 1.523], [8.9, 6.512, 2.842], [5.574, 2.926, 6.022], [2.525, 4.443, 3.762], [10.054, 3.252, 3.443]], "O": [[1.762, 0.423, 1.27], [7.296, 6.842, 7.401], [6.796, 1.208, 6.226], [3.654, 3.304, 2.303], [5.073, 2.08, 4.346], [3.383, 8.805, 8.21], [4.273, 9.177, 1.045], [9.678, 0.997, 6.615], [5.026, 3.099, 10.292], [4.165, 9.377, 5.839], [1.854, 8.686, 10.262], [10.147, 9.27, 0.596], [1.661, 8.398, 2.369], [6.231, 3.961, 2.401], [2.345, 4.986, 5.765], [9.878, 6.79, 1.181], [2.802, 6.004, 8.59], [7.536, 4.317, 7.298], [5.706, 1.204, 1.529], [6.256, 9.449, 3.035], [7.941, 2.594, 0.643], [9.098, 4.599, 2.254], [5.637, 7.503, 9.592], [0.852, 2.754, 5.175], [4.484, 1.172, 7.548], [7.156, 8.915, 5.366], [7.287, 4.964, 10.381], [4.688, 4.17, 7.391], [3.283, 6.237, 3.47], [2.477, 0.854, 9.271], [2.534, 3.792, 10.461], [8.251, 6.053, 4.62], [8.908, 8.582, 2.732], [10.282, 1.943, 1.894], [10.359, 4.047, 10.412], [4.729, 5.831, 0.845], [3.476, 10.2, 3.532], [1.102, 4.112, 2.521], [6.193, 4.726, 5.288], [1.951, 8.116, 5.266], [0.295, 6.444, 3.831], [8.353, 9.447, 8.111], [6.849, 1.139, 9.163], [10.075, 1.148, 9.697], [9.684, 7.855, 6.247], [8.534, 3.008, 4.779], [8.572, 0.386, 4.019], [0.924, 0.02, 4.33], [7.127, 6.831, 1.838], [0.542, 9.828, 8.386], [8.118, 7.395, 9.895], [1.586, 6.119, 0.507], [5.967, 9.339, 7.868], [0.17, 6.054, 8.68], [1.579, 3.703, 7.997], [9.959, 4.939, 6.18], [2.144, 0.353, 6.427], [4.724, 6.645, 6.676], [7.18, 9.425, 0.401]]}}, "run_times": ["melt and quench on the learned potential PET-MAD-S 1.6 (with VASP's single points, to correct its pressure), 6 runs (98 to 103 atoms): 2,829 to 4,994 s each on 4 vCPUs (Intel Xeon).", "r²SCAN+rVV10 relaxation in VASP, 6 runs (98 to 103 atoms): 415 to 2,533 s each on 16 vCPUs (AMD EPYC, Intel Xeon).", "r²SCAN response to a field in VASP, 4 runs (98 to 103 atoms): 1,729 to 5,427 s each on 16 vCPUs (AMD EPYC).", "r²SCAN+rVV10 force constants in VASP, 4 runs (98 to 103 atoms): 649 to 817 s each on 16 vCPUs (AMD EPYC, Intel Xeon).", "r²SCAN+rVV10 elastic constants in VASP, 6 runs (98 to 103 atoms): 1,026 to 1,837 s each on 16 vCPUs (AMD EPYC).", "HSE06 levels in VASP, 4 runs (98 to 103 atoms): 223 to 255 s each on 16 vCPUs (AMD EPYC).", "r²SCAN optical spectrum in VASP, 4 runs (98 to 103 atoms): 717 to 834 s each on 16 vCPUs (AMD EPYC, Intel Xeon)."]}